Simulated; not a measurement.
{"formula": "C4H8N2O6U", "space_group": "C2/c", "property": "Bader charges", "method": {"name": "r²SCAN+rVV10, with Bader's analysis of the density", "program": "our DFT code", "known_error": "In our tests on over 100 crystals, our DFT code's and VASP's mean charges of an element differed by 0.01 e in the median, and by about 0.3 e at most, in perchlorates, where our DFT code's match a calculation with all the electrons."}, "notes": ["Sites are numbered by element in the order of the structure's list, and are given only where an element's atoms differ by 0.05 e or more.", "A Bader charge is not an oxidation state: in a salt it's usually smaller, and in an alloy it also counts how the atoms share the space.", "Our own script averages the atoms' charges, and gives any maximum of the density on a bond between two like atoms of a non-metal or metalloid to those atoms.", "The values leave out spin–orbit coupling.", "The remaining notes are on the crystal's structure and ground state.", "The gap in r²SCAN+rVV10 is typically 20 to 30% too narrow, by our tests.", "With spin–orbit coupling a gap in r²SCAN+rVV10 is usually too narrow, so it needn't be nearer the real one than the gap without."], "values": {"mean_charges_e": {"N": -0.76, "H": 0.19, "U": 3.07, "C": 0.69, "O": -0.97}, "charges_of_unlike_sites_e": {"H1": 0.07, "H2": 0.09, "H3": 0.09, "H4": 0.51, "C1": -0.04, "C2": 1.42, "O1": -0.93, "O2": -0.74, "O3": -1.25}, "mean_basin_volumes_Å3": {"N": 12.3, "H": 5.1, "U": 14.7, "C": 8.1, "O": 14.7}}, "structure": {"cell": {"a": 12.779, "b": 7.357, "c": 8.92, "beta": 103.95}, "sites": [["N", "8f", 0.2018, 0.0314, 0.3039], ["H", "8f", 0.0961, 0.5447, 0.1735], ["H", "8f", 0.1006, 0.3555, 0.2988], ["H", "8f", 0.1225, 0.4225, 0.8762], ["H", "8f", 0.241, 0.0939, 0.4037], ["U", "4a", 0, 0, 0], ["C", "8f", 0.1362, 0.4875, 0.2852], ["C", "8f", 0.2461, 0.0336, 0.6975], ["O", "8f", 0.0384, 0.2332, 1.0065], ["O", "8f", 0.0935, 0.0208, 0.2826], ["O", "8f", 0.1849, 0.1098, 0.5799]], "relaxed_in": "r²SCAN+rVV10", "starting_structure": "a measured one from the Crystallography Open Database"}, "ground_state": {"method": "r²SCAN+rVV10", "program": "our DFT code", "energy_above_hull_meV_per_atom": 283, "magnetic_order": "none"}, "run_times": {"this_property": ["Our DFT code, r²SCAN+rVV10 single point with Bader charges (42 atoms, 100 k-points): 37 s on 16 vCPUs (AMD EPYC)."]}}